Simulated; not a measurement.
{"formula": "RbBiCl4", "space_group": "C2/c", "property": "spin–orbit splittings at the band edges", "method": {"name": "r²SCAN with spin–orbit coupling", "program": "dft", "known_error": "In our tests on 11 semiconductors with no atom heavier than tellurium, r²SCAN's split-off energies were typically 5% under the measured ones (in Carrier and Wei, arXiv:cond-mat/0403409), while its gaps are usually too narrow, and its spin splittings have had only one test against measurement (Sakano et al., arXiv:1205.3005)."}, "notes": ["The bands, and so the gap, were made self-consistent with spin–orbit coupling, with no atom moved.", "The crystal has an inversion, which with time reversal keeps every level twofold, so no band's spins are split.", "Coordinates of k are in the reciprocal axes of the conventional cell.", "The remaining notes are on the crystal's structure and ground state.", "Without spin–orbit coupling, the gap in r²SCAN+rVV10 of a compound of Pb, Bi or Po can be far wider than the real one, as it is in PbTe and Bi₂Te₃.", "With spin–orbit coupling a gap in r²SCAN+rVV10 is usually too narrow, so it needn't be nearer the real one than the gap without."], "caution": "The crystal's structure or ground state is in some doubt; see the notes after the results.", "structure": {"cell": {"a": 7.214, "b": 18.798, "c": 6.163, "beta": 101.88}, "sites": [["Rb", "4e", 0, 0.1829, 0.25], ["Bi", "4e", 0, 0.4278, 0.25], ["Cl", "8f", 0.2185, 0.4525, 0.6582], ["Cl", "8f", 0.2389, 0.3294, 0.1853]], "relaxed_in": "r²SCAN+rVV10", "starting_structure": "a calculated one from the Open Quantum Materials Database"}, "values": {"r²SCAN_gap_without_the_coupling_eV": 4.0, "r²SCAN_gap_with_the_coupling_eV": 3.04, "valence_top_at": "near k = (0.4, 0.99, 0.06)", "conduction_bottom_at": "near k = (0.19, 0.97, 0.14)", "valence_spin_splitting_meV": 0, "valence_spin_splitting_coefficient_α_eV_Å": 0, "conduction_spin_splitting_meV": 0, "conduction_spin_splitting_coefficient_α_eV_Å": 0}, "ground_state": {"method": "r²SCAN+rVV10", "program": "dft", "energy_above_hull_meV_per_atom": 51, "magnetic_order": "none"}, "notes_on_the_results": {"notes": ["Without the coupling, neither edge is a threefold level that lies clear of the other bands, so no split-off energy is given.", "The remaining notes are on the crystal's structure and ground state.", "The crystal's relaxation moved far from the starting structure."]}, "run_times": {"this_property": ["r²SCAN single point, 2 runs (12 atoms): 11 s (24 k-points) and 21 s (90 k-points) on 4 vCPUs (Intel Xeon).", "r²SCAN single point with band energies, 2 runs (12 atoms, 24 k-points): 10 s (bands at 82 k-points) and 13 s (bands at 43 k-points) on 16 vCPUs (Intel Xeon).", "r²SCAN single point with band energies (12 atoms, 24 k-points, bands at 30 k-points): 25 s on 4 vCPUs (Intel Xeon).", "r²SCAN+SOC single point with band energies (12 atoms, 24 k-points, with a search for the band edges over many further k-points): 12 s on 16 vCPUs (AMD EPYC).", "Together these used 13 vCPU-minutes."]}}